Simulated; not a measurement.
{"title": "Electromigration: the electrons' wind on Al as it jumps into a vacancy of HfAl", "method": "Plane-wave PAW DFT, at 570 eV with a Fermi–Dirac smearing of 0.1 eV and no spin–orbit coupling, in a cell of 128 sites at the cold lattice. r²SCAN relaxed this named jump's ends, from shaken starts, and its path, by a nudged elastic band of five images that also tried three routes to the side, and searched its start and top for lower electronic states. Other routes through the crystal weren't searched here. On a spline through that band, and with no further relaxation, 13 images (half of them by symmetry) gave self-consistent Hamiltonians on 4×4×4 k-points, which the program projected on s, p and d orbitals on 2×2×2. The highest energy is that of a parabola through the top three. The wind is from our own script, and not from that program. It sets each Hamiltonian into the infinite crystal, solves for the scattered waves at the Fermi level (broadened by 0.06 eV) to all orders, fills them as a current would with one relaxation time for all, and sums their work on the atom and its yielding neighbours. Between images it interpolates the Hamiltonians by a cubic, and takes more points of that wherever the force peaks. PBEsol, RPBE and LAK take the same path, scaled to each one's own volume of the crystal, and start from the same spin state. This is a jump in the bulk, whereas atoms in a thin line mostly move along its boundaries and faces. LAK's energies aren't given.", "our tests": "From cells of 64 sites to ones of 108 or 125, r²SCAN's K changed by 1 to 11% for the own atoms of Al, Cu and Mo, by 9 µΩ·cm (over half of a value near zero) for Rh's, and by 40% for Ni in NiAl. From about 100 sites to twice as many, it changed by 7% for that jump and by 4% for one of Al in CuAl2. Twice as many images changed it by 2% or less for Mn in Cu and Nb in Al3Nb, by 3 and 12 µΩ·cm (17% and nearly all, of values near zero) for Ir in IrAl and Rh in RhSi, and by 6 to 48% for Co in Cu, Rh, Ir, W and Co2Si, whose electronic state seems to switch on the way. A band of 11 images changed it by at most 5% in five crooked jumps, and twice the broadening raised Mo's by 11%. On unrelaxed jumps in PBEsol, a rough second route through the program's own linear response gave the force at the top within about 15% in Cu and Al and 35% in Mo. The single relaxation time is untested, and matters most where electrons and holes nearly cancel.", "lab check": "This method missed its lab check. Against 14 firmly measured effective charges times resistivities, nearly all in noble or simple metals, the main method had the wrong sign in 1 (sodium, whose cold cell distorted), and erred by a factor of 1.7 on average, with a wrong sign counted as tenfold. Against 14 less certain ones it had the wrong sign in 4, and the factor was 3.3. In transition metals its sign was wrong in 3 of 4. Most measurements include the direct force, and laboratories differ severalfold. We found none for Ru, Mo, Rh, Ir, W or a compound.", "host": {"formula": "HfAl", "structure": "CrB type", "space group": "Cmcm (63)", "a, b and c in r²SCAN, Å": [3.251, 10.82, 4.271]}, "jump": {"sites": "from the Al site to another", "length, Å": 3.25, "in units of a, b and c": [1.0, 0.0, 0.0], "its path, in r²SCAN": "With its copies this jump leads only along chains."}, "result": {"about": "K is the current's work over the whole jump, divided by the jump's length, the charge e and the current density. It's negative where the atom is pushed along the electrons' flow, towards the anode, and K over the metal's resistivity is the wind's part of this jump's effective charge Z*. The field's direct force isn't in it. An element's measured Z* combines all the jumps that carry it through the crystal, and a solute's also has the flow of vacancies around it.", "the wind's coefficient K, in µΩ·cm, for a current along the jump": {"r²SCAN": 126, "PBEsol": 95, "RPBE": 120, "LAK": 143}, "K with the Fermi level 0.05 eV lower and higher, in r²SCAN": [115, 129], "direction": "As calculated, with the current along the jump, the wind pushes it against the electrons' flow in each method, and their range is 40% of their mean. K's real sign may be the opposite, since this method often had the wrong sign against the few, uncertain measurements in transition metals.", "the size of its mean force at 10 MA/cm², in r²SCAN, eV/µm": 0.13, "the highest energy over the start, with no current, eV": {"r²SCAN": 1.69, "PBEsol": 1.48, "RPBE": 1.5}, "rates": {"about": "The common logarithm of (kT/h) exp(−E/kT), per second, for this jump once the vacancy is there, with the highest energy as E. The prefactor is assumed, so it may be a power of ten or two off. In our tests, larger cells changed such barriers by up to 7%, or by up to about 2.5 powers of ten at 105 °C.", "105 °C": {"r²SCAN": -9.6, "PBEsol": -6.8, "RPBE": -7.1}, "400 °C": {"r²SCAN": 0.5, "PBEsol": 2.1, "RPBE": 1.9}}}, "along the path, in r²SCAN": {"the atom's progress along the jump at each image, Å": [-0.07, 0.11, 0.33, 0.62, 0.95, 1.29, 1.62, 1.96, 2.29, 2.63, 2.92, 3.14, 3.32], "energy at each image, eV": [0.0, 0.07, 0.29, 0.69, 1.19, 1.56, 1.69, 1.56, 1.19, 0.69, 0.29, 0.07, 0.0], "K in each stretch between images, µΩ·cm": [-49, 53, 155, 201, 160, 106, 106, 160, 200, 156, 53, -49], "its nearest atoms in r²SCAN, Å": {"at the start": ["2 Al at 2.61", "2 Hf at 2.85", "1 Hf at 2.87", "2 Hf at 2.88", "1 Hf at 2.98", "1 Hf at 3.03"], "at the top": ["2 Hf at 2.68", "1 Hf at 2.85", "4 Al at 2.96", "2 Hf at 3.15"]}, "the whole defect's resistivity, µΩ·cm per at.%": {"by our script, with Ziman's formula, along the jump": {"at the start": 13.1, "at the middle image": 18.3}, "at the start, as a mean over directions": {"by that formula": 30.5, "by the program's own solver, in r²SCAN": 27.6}}}, "series": ["The electrons' wind on the host atoms in conductors for wiring"], "structures, in r²SCAN": {"crystal": {"primitive vectors, Å": [[3.2514, 0.0, 0.0], [0.0, 0.0, 4.271], [1.6257, -5.4098, 0.0]], "atoms, Å": ["Hf 1.6257 -3.6478 1.0678", "Hf 3.2514 -1.762 3.2033", "Al 1.6257 -0.7598 1.0678", "Al 3.2514 -4.6501 3.2033"], "supercell, in primitive vectors": [[-1, 2, 2], [-1, -2, 2], [4, -2, 0]]}, "the jump's two sites, Å": [[1.6257, -0.7598, 1.0678], [4.8771, -0.7598, 1.0678]], "the atom and its nearest at the start, from its first site": ["Al -0.071 0.006 0", "Al 0.011 1.518 2.123", "Al 0.009 1.519 -2.124", "Hf -1.633 -1.01 2.155", "Hf -1.632 -1.01 -2.156", "Hf 0.027 -2.86 0", "Hf 1.631 -0.993 -2.092", "Hf 1.631 -0.994 2.093", "Hf -1.644 2.539 0.001", "Hf 1.621 2.513 -0.001", "Al -3.248 -0.002 0", "Al -3.261 1.521 2.139", "Al -3.26 1.52 -2.139", "Al 3.252 1.464 -2.084", "Al 3.252 1.464 2.084", "Al 0.025 -0.001 4.258", "Al 0.026 -0.001 -4.258", "Hf -3.266 -2.892 0", "Hf 3.252 -2.918 0.001", "Al -1.621 -3.891 -2.131", "Al -1.62 -3.891 2.13"], "the atom and its nearest at the top, from its first site": ["Al 1.625 -0.104 0", "Hf 1.628 -1.117 -2.483", "Hf 1.623 -1.118 2.483", "Hf 1.626 2.743 -0.001", "Al 3.157 1.412 2.029", "Al 0.095 1.413 2.03", "Al 0.093 1.412 -2.029", "Al 3.158 1.413 -2.03", "Hf 3.198 -2.829 0", "Hf 0.053 -2.83 0.001", "Hf -1.58 -0.998 2.046", "Hf 4.832 -0.998 -2.046", "Hf 4.833 -0.998 2.048", "Hf -1.582 -0.998 -2.048", "Hf -1.631 2.513 0.001", "Hf 4.882 2.513 0", "Al 1.626 -3.933 -2.161", "Al 1.626 -3.933 2.161"]}, "run_times": ["r²SCAN relaxation of the perfect crystal (4 atoms): 24 s on 8 vCPUs (AMD EPYC).", "r²SCAN relaxations and nudged elastic band in the DFT code, in which at least one calculation stopped for want of memory (127 atoms): 7,531 s on 16 vCPUs (Intel Xeon 6975P-C).", "r²SCAN relaxations and nudged elastic band in the DFT code (127 atoms): 295 s on one H100.", "r²SCAN single points along a jump, with their models in local orbitals, in the DFT code (127 atoms): 3,409 s on 32 vCPUs (AMD EPYC).", "PBEsol stresses of the perfect crystal, for its volume, in the DFT code (4 atoms): 81 s on 8 vCPUs (AMD EPYC).", "PBEsol single points along a jump, with their models in local orbitals, in the DFT code (127 atoms): 6,833 s on 32 vCPUs (Intel Xeon).", "RPBE stresses of the perfect crystal, for its volume, in the DFT code (4 atoms): 79 s on 8 vCPUs (AMD EPYC).", "RPBE single points along a jump, with their models in local orbitals, in the DFT code (127 atoms): 2,223 s on 32 vCPUs (AMD EPYC).", "LAK stresses of the perfect crystal, for its volume, in the DFT code (4 atoms): 68 s on 8 vCPUs (AMD EPYC).", "LAK single points along a jump, with their models in local orbitals, in the DFT code (127 atoms): 7,275 s on 32 vCPUs (AMD EPYC 9755).", "r²SCAN residual resistivity in the DFT code (127 atoms): 740 s on 16 vCPUs (Intel Xeon 6975P-C)."]}